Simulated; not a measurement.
{"formula": "K2Ca4USi4O16", "space_group": "P-1", "property": "refractive index and optical absorption", "method": {"name": "r²SCAN by independent particles, moved to HSE06's gap, without excitons, local fields, phonons or spin–orbit coupling", "program": "dft", "known_error": "In our tests on 54 crystals with direct gaps over 1.2 eV, it missed the refractive index measured below the gap by 3% on average, while Abbe numbers were about a quarter too high, and absorption near the edge was often only half the measured."}, "notes": ["The onsets share the error of HSE06's gap. In our three tests on gaps that end in an empty f level, HSE06 without spin–orbit coupling lay 0 to 1.1 eV above the measured optical gap.", "The remaining notes are on the crystal's structure and ground state.", "Where empty 5f levels set the gap, that in r²SCAN can be far narrower than a hybrid functional's, and we haven't tested it against measurement.", "With spin–orbit coupling a gap in r²SCAN is usually too narrow, so it needn't be nearer the real one than the gap without."], "caution": "Some of these results are doubtful; see the notes after them.", "structure": {"cell": {"a": 6.644, "b": 6.693, "c": 9.689, "alpha": 98.32, "beta": 93.77, "gamma": 112.22}, "sites": [["K", "2i", 0.3287, 0.6811, 0.9578], ["Ca", "2i", 0.2257, 0.9676, 0.3878], ["Ca", "2i", 0.2592, 0.5148, 0.5725], ["U", "1a", 0, 0, 0], ["Si", "2i", 0.2445, 0.4787, 0.2648], ["Si", "2i", 0.3268, 0.0827, 0.7116], ["O", "2i", 0.0797, 0.5533, 0.3545], ["O", "2i", 0.1433, 0.3491, 0.1043], ["O", "2i", 0.1608, 0.9293, 0.1354], ["O", "2i", 0.1625, 0.155, 0.6202], ["O", "2i", 0.257, 0.0207, 0.8631], ["O", "2i", 0.3527, 0.3564, 0.3605], ["O", "2i", 0.3748, 0.8942, 0.6125], ["O", "2i", 0.439, 0.7046, 0.2384]], "relaxed_in": "r²SCAN", "starting_structure": "a measured one from the Crystallography Open Database"}, "values": {"refractive_index_at_long_wavelengths": 1.66, "electronic_permittivity": 2.76, "refractive_index_at_589_nm": 1.68, "refractive_index_at_589_nm_by_polarisation": {"at 51° from b": 1.65, "at 35° from a": 1.68, "at 21° from c": 1.71}, "birefringence_at_long_wavelengths": 0.056, "birefringence_at_589_nm": 0.056, "abbe_number": 50, "onset_of_direct_absorption_at_1_per_μm_eV": 4.79, "onset_above_band_gap_eV": 0.77, "onset_of_direct_absorption_at_10_per_μm_eV": 5.7, "direct_absorption_at_589_nm_per_μm": 0, "efficiency_of_an_ideal_solar_cell_0.5_μm_thick_by_direct_absorption_percent": 0.0}, "ground_state": {"method": "r²SCAN", "program": "dft", "energy_above_hull_meV_per_atom": 3, "magnetic_order": "none"}, "notes_on_the_results": {"notes": ["Every transition is moved up by 1.69 eV, which makes the least direct gap 4.02 eV, as in HSE06. That is also its band gap, to within 0.02 eV.", "The transition across r²SCAN's least direct gap, at Γ, is forbidden or nearly so: its Kane energy 2|p|²/m is under 0.01 eV. No transition at that point up to 3.0 eV higher has a mean Kane energy of 1 eV.", "Direct absorption that is under 1 per μm, but can still matter in a thick piece, begins at the least direct gap of 4.02 eV.", "Some polarisation reaches 1 per μm at 4.63 eV, and at 5.78 eV all of them do, a spread of 1.15 eV. The first polarisation lies at 33° from c and the last at 48° from c, 75° apart. In between, the strongest absorption falls back to 1.6 per μm, at 4.76 eV.", "Up to 11 eV, the mean ε₂, smoothed by 0.1 eV, has peaks of 0.79 at 5.8 eV, 0.90 at 7.4 eV and 3.8 at 10.6 eV.", "With an empty 5f shell, the real absorption can begin far under HSE06's gap. UO₃'s begins about 1 eV under it (Wei et al., Chem. Sci. 16, 6744, 2025), and uranyl salts absorb from 2.5 eV (Skrodzki et al., Sci. Rep. 8, 11629, 2018), though our HSE06 gives UO₂F₂ a gap of 5.0 eV. If p, d or f levels of uranium form a band edge, spin–orbit coupling mixes them, which can brighten a weak or forbidden transition, though not one that parity forbids, and can shrink the spread between polarisations. r²SCAN misplaces the f levels of uranium, so the transitions from or to them are unreliable.", "Spin–orbit coupling, which is left out, narrows the least direct gap by 0.11 eV, and may move the onsets by as much."]}, "run_times": {"this_property": ["HSE06 single point with band energies (27 atoms, 24 k-points, bands at 4 k-points): 5.7 min on 16 vCPUs (AMD EPYC).", "r²SCAN single point with independent-particle optics, 2 runs (27 atoms, 60 k-points): 21 s (1 k-point for the optics, 71 empty bands) and 6.0 min (115 empty bands, k·p interpolation between the k-points) on 16 vCPUs (AMD EPYC).", "Together these used 3.2 vCPU-hours."]}}